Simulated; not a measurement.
{"formula": "RbKRuCl6", "space_group": "P312", "property": "electric field gradients and quadrupole couplings", "method": {"name": "r²SCAN+rVV10", "program": "dft", "known_error": "In our tests on 74 crystals, none a known magnet or with a U, 83 quadrupole couplings lay typically 10% from the measured ones, but small ones can be far off, and in four salts with nearly degenerate d orbitals Fe's Mössbauer splittings were mostly 1.6 to 3 times too large."}, "notes": ["The gradients are for atoms at rest. Vzz is the tensor's principal value of largest size. A coupling is the size of eQVzz/h, for the isotope's tabulated quadrupole moment Q (Stone, IAEA, INDC(NDS)-0833, 2021).", "The gradients are those of the magnetic state, whose order, uneven filling of the orbitals or slight distortion can give a site a gradient or an asymmetry that the structure's symmetry forbids. Where it makes a site's atoms differ, the largest is given. An NQR line leaves out the hyperfine field of that order, which would split it.", "The remaining notes are on the crystal's structure and ground state.", "Without a U, the gap in r²SCAN+rVV10 of a compound with moments on an open d shell can be several times too narrow.", "r²SCAN+rVV10 can choose the wrong magnetic order, or give one to a crystal that really has none."], "caution": "The crystal's structure or ground state is in some doubt; see the notes after the results.", "values": {"sites": {"Rb": {"Vzz_1e21_V_per_m2": 0.37, "asymmetry": 0.43, "isotope": "87Rb", "quadrupole_coupling_size_MHz": 1.19, "highest_NQR_line_MHz": 0.612}, "K": {"Vzz_1e21_V_per_m2": 1.68, "asymmetry": 0.02, "isotope": "39K", "quadrupole_coupling_size_MHz": 2.45, "highest_NQR_line_MHz": 1.22}, "Ru": {"Vzz_1e21_V_per_m2": 21.6, "asymmetry": 0.01, "isotope": "101Ru", "quadrupole_coupling_size_MHz": 240, "highest_NQR_line_MHz": 72.0}, "Cl": {"Vzz_1e21_V_per_m2": 18.8, "asymmetry": 0.24, "Vzz_axis": "towards a neighbouring Ru", "isotope": "35Cl", "quadrupole_coupling_size_MHz": 37.1, "highest_NQR_line_MHz": 18.7}}}, "structure": {"cell": {"a": 7.314, "c": 6.184}, "sites": [["Rb", "1a", 0, 0, 0], ["K", "1d", "1/3", "2/3", 0.5], ["Ru", "1f", "2/3", "1/3", 0.5], ["Cl", "6l", 0.4077, 0.0728, 0.7206]], "relaxed_in": "r²SCAN+rVV10", "starting_structure": "a calculated one from the Alexandria database"}, "ground_state": {"method": "r²SCAN+rVV10", "program": "dft", "energy_above_hull_meV_per_atom": 115, "magnetic_order": "antiferromagnetic"}, "notes_on_the_results": {"notes": ["By Löwdin's projections, Cl's p orbital along the axis of Vzz holds 1.62 electrons, and the two across it 1.94 each on average. These counts move charge from anions to cations, so they compare only between sites with like neighbours, and to about 0.03 electron. In our tests such counts followed large changes of a gradient, but not always those of about 10%.", "The remaining notes are on the crystal's structure and ground state.", "In its magnetic order, a distortion strains the crystal by up to 0.4% and shifts atoms by up to 0.03 Å, which is averaged out in the structure that is given.", "The ground state leaves out spin–orbit coupling, which is strong on Ru, and can change or remove the moments, and with them the order and any gap."]}, "run_times": {"this_property": ["r²SCAN+rVV10 single point with electric field gradients (18 atoms, 75 k-points, spin-polarised): 55 s on 16 vCPUs (Intel Xeon).", "r²SCAN+rVV10 single point (18 atoms, 75 k-points, spin-polarised): 1.9 min on 16 vCPUs (Intel Xeon).", "Together these used 44 vCPU-minutes."]}}